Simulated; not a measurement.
{"formula": "CaAc2TlN", "space_group": "P4/mmm", "property": "electric field gradients and quadrupole couplings", "method": {"name": "r²SCAN+rVV10", "program": "dft", "known_error": "In our tests on 74 crystals, 83 quadrupole couplings of various elements lay typically 10% from the measured ones, and within 25% four times in five, though small ones can be far off."}, "notes": ["The gradients are for atoms at rest. Vzz is the tensor's principal value of largest size. A coupling is the size of eQVzz/h, for the isotope's tabulated quadrupole moment Q (Stone, IAEA, INDC(NDS)-0833, 2021).", "Spin–orbit coupling is left out, which can move the gradients at and beside Tl. In our tests it moved some heavy elements' by next to nothing, and Bi's in Bi₂Se₃ by over half.", "We haven't compared a gradient at Ac and Tl with measurement, so the known error doesn't cover it."], "caution": "Some of these results are doubtful; see the notes after them.", "values": {"sites": {"Ca": {"Vzz_1e21_V_per_m2": -7.14, "asymmetry": 0.0, "isotope": "43Ca", "quadrupole_coupling_size_MHz": 7.05, "highest_NQR_line_MHz": 1.51}, "Ac": {"Vzz_1e21_V_per_m2": -48.2, "asymmetry": 0.26}, "Tl": {"Vzz_1e21_V_per_m2": -2.0, "asymmetry": 0.0}, "N": {"Vzz_1e21_V_per_m2": 1.92, "asymmetry": 0.0, "Vzz_axis": "along c (towards a neighbouring Ca)", "isotope": "14N", "quadrupole_coupling_size_MHz": 0.949, "highest_NQR_line_MHz": 0.712}}}, "structure": {"cell": {"a": 5.332, "c": 4.956}, "sites": [["Ca", "1a", 0, 0, 0], ["Ac", "2e", 0, 0.5, 0.5], ["Tl", "1c", 0.5, 0.5, 0], ["N", "1b", 0, 0, 0.5]], "relaxed_in": "r²SCAN+rVV10", "starting_structure": "a calculated one from the Alexandria database"}, "ground_state": {"method": "r²SCAN+rVV10", "program": "dft", "energy_above_hull_meV_per_atom": 0, "magnetic_order": "none"}, "notes_on_the_results": {"notes": ["By Löwdin's projections, N's p orbital along the axis of Vzz holds 1.35 electrons, and the two across it 1.39 each on average. These counts move charge from anions to cations, so they compare only between sites with like neighbours, and to about 0.03 electron. In our tests an imbalance of under 0.2 electron followed the gradient poorly.", "At Ca, Ac and Tl, a coarser mesh of k-points may change the gradient by up to a quarter, or by 0.04 × 10²¹ V/m² where it is small.", "The remaining notes are on the crystal's structure and ground state.", "Spin–orbit coupling takes the ground state's density of states at the Fermi level from 0.18 to 0.23 per eV per atom."]}, "run_times": {"this_property": ["r²SCAN+rVV10 single point with electric field gradients (5 atoms, 2,662 k-points): 12 s on 16 vCPUs (Intel Xeon).", "r²SCAN+rVV10 single point with electric field gradients (5 atoms, 1,296 k-points): 25 s on 4 vCPUs (Intel Xeon).", "r²SCAN+rVV10 single point (5 atoms, 600 k-points): 30 s on 4 vCPUs (Intel Xeon).", "Together these used 6.9 vCPU-minutes."]}}